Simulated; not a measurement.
{"formula": "WIr2", "space_group": "Cmcm", "property": "orbital make-up of the electronic states", "method": {"name": "r²SCAN, with Löwdin's projections of the states", "program": "our DFT code", "known_error": "In our tests on 61 crystals, our DFT code and VASP agreed within 0.05 eV on a centre and 1 point on a share nine times in ten, but another choice of orbitals often changes a share by 10 to 60% of itself, and typically moves a centre by 0.1 eV, or by 0.3 for an early metal's d and 0.7 for a metal's p."}, "notes": ["Our DFT code projects the states on free atoms' orbitals, made orthogonal by Löwdin's method, and our own script averages over energy, so counts and shares are approximate.", "A shell's centre is the mean energy of the middle 80% of its filled states, over all its element's atoms, and its marks are the means around their 10% and 90% points. Its count includes its share of the bonds, so a formally empty shell has one too.", "Energies are from the Fermi level, and states are counted down to −12 eV, or −17 for W 5d. A shell may have gaps between its marks, so its centre is a mean and needn't be a level. Weight in a distant band can pull a mark far out, and the centre too.", "Densities of states are of both spins, and are converged to about 5%, except beside narrow peaks and in dips. Those at the Fermi level are averaged over about 0.1 eV, so beside a steep edge they take in its tail.", "The rest of the states lies in shells that aren't named, such as most elements' outer s, or in no orbital, as between the atoms. Most metals' empty p shells aren't projected on, so their neighbours' counts and shares take in part of that weight.", "These states are calculated without spin–orbit coupling, which would split Ir 5d and W 5d."], "caution": "The crystal's structure or ground state is in some doubt; see the notes after the results.", "values": {"filled_shells": {"W 5d": {"electrons_per_atom": 4.9, "centre_eV": -3.57, "lower_mark_eV": -6.7, "upper_mark_eV": -0.7}, "Ir 5d": {"electrons_per_atom": 7.8, "centre_eV": -3.83, "lower_mark_eV": -6.6, "upper_mark_eV": -1.1}}, "states_at_the_fermi_level_per_eV_per_atom": 0.59, "mean_states_per_eV_per_atom_in_ranges_from_the_fermi_level": {"−1.5 to 0 eV": 0.77, "−0.3 to 0 eV": 0.63, "0 to 0.3 eV": 0.61, "0 to 1.5 eV": 0.73}, "shares_at_the_fermi_level_percent": {"Ir 5d": 53, "W 5d": 39, "the rest": 7}, "states_at_the_fermi_level_per_eV_per_atom_of_its_element": {"W 5d": 0.7, "Ir 5d": 0.47}}, "structure": {"cell": {"a": 3.883, "b": 11.64, "c": 3.895}, "sites": [["W", "4c", 0, 0.0885, 0.25], ["Ir", "4c", 0, 0.4203, 0.25], ["Ir", "4c", 0, 0.7485, 0.25]], "relaxed_in": "r²SCAN", "starting_structure": "a calculated one from the Alexandria database"}, "ground_state": {"method": "r²SCAN", "program": "our DFT code", "energy_above_hull_meV_per_atom": 100, "magnetic_order": "none"}, "notes_on_the_results": {"notes": ["Within 1.5 eV of the Fermi level the density of states, per eV and atom and averaged over about 0.1 eV, is highest (1.05) at the upper end of that range. Within 1.5 eV of the Fermi level it is lowest (0.57) at +0.45 eV.", "The remaining notes are on the crystal's structure and ground state.", "The crystal lies 100 meV per atom above another structure of this formula, one from Alexandria in space group Pnma."]}, "run_times": {"this_property": ["Our DFT code, r²SCAN single point with density of states (6 atoms, 900 k-points, 5,508-point k-mesh for the density of states): 16 s on 16 vCPUs (AMD EPYC)."]}}